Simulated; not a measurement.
{"formula": "Y3AlGe3", "space_group": "Cmcm", "property": "band gap", "method": {"name": "HSE06, without phonons or spin–orbit coupling", "program": "dft", "known_error": "In our tests HSE06 closed several narrow gaps, of up to 0.3 eV, and an optical one of 0.75 eV. A zero can also be false where the real crystal has a lower symmetry."}, "values": {"band_gap_eV": 0.0}, "structure": {"cell": {"a": 4.147, "b": 10.627, "c": 13.772}, "sites": [["Y", "4c", 0, 0.0183, 0.25], ["Y", "8f", 0, 0.3024, 0.1005], ["Al", "4a", 0, 0, 0], ["Ge", "4c", 0, 0.7447, 0.25], ["Ge", "8f", 0, 0.4091, 0.602]], "relaxed_in": "r²SCAN", "starting_structure": "a guess, made by putting other elements into another crystal's structure, and relaxing or resizing it with learned potentials"}, "ground_state": {"method": "r²SCAN", "program": "dft", "energy_above_hull_meV_per_atom": 6, "band_gap_eV": 0.0, "magnetic_order": "none"}, "run_times": {"this_property": ["HSE06 single point with band energies (14 atoms, 54 k-points, bands at 9 k-points): 36 s on 16 vCPUs (AMD EPYC)."]}}